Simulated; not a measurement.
{"formula": "La2Fe2Si2N", "space_group": "C2/m", "property": "Bader charges", "method": {"name": "r²SCAN, with Bader's analysis of the density", "program": "our DFT code", "known_error": "In our tests on over 100 crystals, our DFT code's and VASP's mean charges of an element differed by 0.01 e in the median, and by about 0.3 e at most, in perchlorates, where our DFT code's match a calculation with all the electrons."}, "notes": ["A Bader charge is not an oxidation state: in a salt it's usually smaller, and in an alloy it also counts how the atoms share the space.", "Our own script averages the atoms' charges, and gives any maximum of the density on a bond between two like atoms of a non-metal or metalloid to those atoms.", "Electrons between the atoms, as in an electride, count as an atom's unless the density has a maximum there.", "The remaining notes are on the crystal's structure and ground state.", "r²SCAN can give a metal moments that are too large, or that the real one lacks, and can choose the wrong order."], "caution": "The crystal's structure or ground state is in some doubt; see the notes after the results.", "structure": {"cell": {"a": 11.2, "b": 3.996, "c": 7.112, "beta": 126.93}, "sites": [["La", "4i", 0.4461, 0, 0.7051], ["Fe", "4i", 0.1885, 0, 0.0807], ["Si", "4i", 0.1819, 0, 0.7401], ["N", "2a", 0, 0, 0]], "relaxed_in": "r²SCAN", "starting_structure": "a calculated one, made by putting other elements into a structure from the Materials Project or the Crystallography Open Database and relaxing it with the learned potential PET-OMat"}, "values": {"mean_charges_e": {"La": 1.54, "Fe": 0.12, "Si": -0.89, "N": -1.54}, "mean_basin_volumes_Å3": {"La": 21.4, "Fe": 13.6, "Si": 22.2, "N": 12.7}}, "ground_state": {"method": "r²SCAN", "program": "our DFT code", "energy_above_hull_meV_per_atom": 73, "magnetic_order": "antiferromagnetic"}, "notes_on_the_results": {"notes": ["The remaining notes are on the crystal's structure and ground state.", "In its magnetic order, a distortion strains the crystal by up to 0.3% and shifts atoms by up to 0.03 Å, which is averaged out in the structure that is given."]}, "run_times": {"this_property": ["Our DFT code, r²SCAN single point with Bader charges (14 atoms, 432 k-points, spin-polarised): 79 s on 16 vCPUs (AMD EPYC)."]}}